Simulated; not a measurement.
{"formula": "Tl2MgSnCl6", "space_group": "P2_1/c", "property": "relaxed structure and formation energy", "method": {"name": "r²SCAN+rVV10", "program": "our DFT code"}, "notes": ["A learned potential took the relaxation's first steps, and DFT finished it. No distortion of lower symmetry was looked for, except any that an order of spins or orbitals brings, so the crystal may be unstable against one.", "The values with spin–orbit coupling rest on a further run, with no atom moved. All the others leave it out. In our tests on six compounds, our DFT code and VASP differed by 0.01 eV per atom on average in the coupling's effect on the formation energy.", "The hull is built from a list of measured and predicted phases of these elements, in the same method. Most of those were relaxed by a learned potential and then loosely by DFT, which in a few left the potential's cell as it was.", "Without spin–orbit coupling, which lowers free atoms of Tl, Pb, Bi and Po, the cohesive energy is too high.", "A label such as Cl1 counts that element's sites, in the structure's order.", "The formation energy is relative to hcp Tl, hcp Mg, grey Sn and Cl₂ molecules.", "Our list of phases has no other structure of this formula, so none was compared.", "Without spin–orbit coupling, the gap in r²SCAN+rVV10 of a halide of Tl or Pb is typically about 10% too narrow.", "With spin–orbit coupling a gap in r²SCAN+rVV10 is usually too narrow, so it needn't be nearer the real one than the gap without."], "values": {"formation_energy_eV_per_atom": -1.507, "energy_above_hull_meV_per_atom": 36, "cohesive_energy_eV_per_atom": 3.29, "band_gap_eV": 3.45, "gap_is_direct": false, "least_direct_gap_eV": 3.63, "density_g_per_cm3": 4.65, "volume_Å3_per_atom": 27.28, "magnetic_order": "none", "formation_energy_with_spin_orbit_eV_per_atom": -1.466, "band_gap_with_spin_orbit_eV": 3.31, "least_direct_gap_with_spin_orbit_eV": 3.49, "dimensions_of_bonding": 3, "is_polar": false, "nearest_neighbours_Å": {"Mg–Cl": 2.5, "Sn–Cl": 2.81, "Tl–Cl": 3.17}, "neighbours": {"Tl": "8 Cl at 3.17 to 3.49 Å [1 more Cl at 4.01 Å]", "Mg": "6 Cl (2 at 2.50 and 4 at 2.51 Å) [MgCl₆ octahedron]", "Sn": "6 Cl (4 at 2.81 and 2 at 2.82 Å) [SnCl₆ octahedron]", "Cl1": "1 Mg at 2.51 Å, 1 Sn at 2.81 Å and 3 Tl (1 at 3.22 and 2 at 3.47 Å)", "Cl2": "1 Mg at 2.51 Å, 1 Sn at 2.82 Å and 3 Tl (1 at 3.17, 1 at 3.45 and 1 at 3.49 Å)", "Cl3": "1 Mg at 2.50 Å, 1 Sn at 2.81 Å and 2 Tl at 3.17 and 3.22 Å"}, "lowest_mixture_of_other_formulas": [{"formula": "TlMgCl3", "space_group": "Pnma", "share_of_atoms": 0.5, "formation_energy_eV_per_atom": -1.85, "structure_is_from": "OQMD"}, {"formula": "TlSn2Cl5", "space_group": "I4/mcm", "share_of_atoms": 0.32, "formation_energy_eV_per_atom": -1.239, "structure_is_by_analogy": true}, {"formula": "Tl3SnCl5", "space_group": "P4_1", "share_of_atoms": 0.18, "formation_energy_eV_per_atom": -1.229, "structure_is_by_analogy": true}], "energy_above_that_mixture_meV_per_atom": 36}, "structure": {"cell": {"a": 7.072, "b": 7.446, "c": 12.577, "beta": 124.54}, "sites": [["Tl", "4e", 0.228, 0.0686, 0.7492], ["Mg", "2a", 0, 0, 0], ["Sn", "2d", 0.5, 0, 0.5], ["Cl", "4e", 0.1386, 0.2134, 0.4615], ["Cl", "4e", 0.2549, 0.6807, 0.4616], ["Cl", "4e", 0.3163, 0.0109, 0.2352]], "relaxed_in": "r²SCAN+rVV10", "before_relaxation": {"source": "a calculated one from the Alexandria database", "space_group": "P2_1/c", "cell": {"a": 7.286, "b": 7.546, "c": 12.772, "beta": 124.76}, "sites": [["Tl", "4e", 0.2322, 0.062, 0.7495], ["Mg", "2a", 0, 0, 0], ["Sn", "2d", 0.5, 0, 0.5], ["Cl", "4e", 0.145, 0.2195, 0.4584], ["Cl", "4e", 0.243, 0.6892, 0.4599], ["Cl", "4e", 0.3162, 0.0164, 0.2347]]}}, "notes_on_the_results": {"notes": ["Through its 8 Cl, Tl shares faces with 1 Mg and 1 Sn, edges with 4 Tl, 2 Mg and 2 Sn, and corners with 6 Tl, 1 Mg and 1 Sn. Through its 6 Cl, Mg shares faces with 2 Tl, edges with 4 Tl, and corners with 2 Tl and 6 Sn. Through its 6 Cl, Sn shares faces with 2 Tl, edges with 4 Tl, and corners with 2 Tl and 6 Mg.", "No moments survive from a start with parallel spins.", "The band gap is indirect, from a point near k = (0, 0.18, 0) to the zone-boundary point k = (0.5, 0, −1). The least direct gap lies at the zone-boundary point k = (0.5, 0, −1). Here k is in the reciprocal axes of the conventional cell."], "on_the_method": {"known_error": "On compounds with a large volume per atom in our tests, it missed measured formation enthalpies by 0.06 eV per atom and volumes by 1.7% on average. Its competing phases and elements may have used any of our builds. Put on one zero, their energies agreed within 0.13 meV per atom in nine of ten, but about one magnetic run in fifty ended in another state."}}, "run_times": {"relaxation_and_ground_state": ["The learned potential PET-MAD, first guess at the structure, which DFT may not use (20 atoms): 8 s on 4 vCPUs (AMD EPYC).", "Our DFT code, r²SCAN+rVV10 single point (20 atoms, 24 k-points, spin-polarised): 10 s on 16 vCPUs (Intel Xeon).", "Our DFT code, r²SCAN+rVV10 single point (20 atoms, 12 k-points): 10 s on 4 vCPUs (Intel Xeon).", "Our DFT code, r²SCAN+rVV10 relaxation, 2 runs (20 atoms): 14 s (72 k-points, 2 steps) and 25 s (24 k-points, 7 steps) on 16 vCPUs (Intel Xeon).", "Our DFT code, r²SCAN+rVV10 single point with band energies, 2 runs (20 atoms, 24 k-points): 11 s (bands at 24 k-points) and 20 s (bands at 54 k-points) on 16 vCPUs (Intel Xeon).", "Our DFT code, r²SCAN+rVV10+SOC single point with band energies, 2 runs (20 atoms, 12 k-points): 20 s (with a search for the band edges over many further k-points) and 35 s (bands at 14 k-points) on 16 vCPUs (Intel Xeon).", "Together these used 37 vCPU-minutes."]}}